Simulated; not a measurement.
{"formula": "CuCd2GaSe4", "space_group": "I-42m", "property": "lattice thermal conductivity", "of": {"temperature_K": 600}, "method": {"name": "the phonons' Boltzmann equation with three-phonon, four-phonon and isotope scattering, and wave-like tunnelling between branches, on forces from r²SCAN+rVV10", "program": "The DFT code, phono3py 4.13 and FourPhonon 1.3, with our own scripts for the force constants", "known_error": "In our tests near 300 K, some in PBEsol, crystals that were too anharmonic for this method or had imaginary modes came out at 0.3 to 4 times the measured value."}, "notes": ["The crystal is taken as perfectly ordered, and any mixing of its elements on one kind of site, as in a solid solution, would usually lower the conductivity, and greatly if their masses differ widely.", "Wavevectors q are in the reciprocal axes of the conventional cell.", "The remaining notes are on the crystal's structure and ground state.", "r²SCAN+rVV10 puts Cu's and Ag's filled d levels too high, so such a compound's gap is typically 0.6 to 1.1 eV too narrow, and can close."], "caution": "Some of these results are doubtful; see the notes after them.", "values": {"conductivity_W_per_m_K": null}, "structure": {"cell": {"a": 5.802, "c": 11.782}, "sites": [["Cu", "2a", 0, 0, 0], ["Cd", "4d", 0, 0.5, 0.25], ["Ga", "2b", 0, 0, 0.5], ["Se", "8i", 0.2499, 0.2499, 0.3895]], "relaxed_in": "r²SCAN+rVV10", "starting_structure": "a calculated one from the Materials Project"}, "ground_state": {"method": "r²SCAN+rVV10", "program": "dft", "energy_above_hull_meV_per_atom": 21, "magnetic_order": "none"}, "notes_on_the_results": {"notes": ["The conductivity isn't settled, since in displacements as large as thermal motion's at 600 K the cubic forces are 31.8% of the harmonic ones, and we trust force constants of the lattice at rest only up to 30%. Its phonons' widths are on average 7.0% of their frequencies. The fitted force constants give no imaginary phonon.", "The solution itself came to 1.63 W/(m K), as a mean over directions. That and the figures below may be far off, and count as no values. In our tests, crystals that were too anharmonic mostly came out at 0.4 to 0.9 times their measured conductivities, but CuI at 4 times. The force constants were fitted to the forces in 140 randomly displaced supercells, with Born charges found by perturbation theory with r²SCAN.", "By direction, the solution came to 1.70 W/(m K) in the plane of a and b, and 1.51 along c.", "The heat capacity is 1.65 MJ/(m³ K). In displacements as large as classical thermal motion's, the cubic forces are 32% of the harmonic ones. The strongest bonds set that figure, which says little of a loosely held atom. Over all the modes, most of which carry little heat, the phonons' widths are on average 7.0% of their frequencies. Four-phonon collisions make 32% of the scattering of those that carry the heat.", "Half of the heat is carried by phonons below 28 cm⁻¹, and nine tenths below 76, in a spectrum that reaches 250 and whose widest gap runs from 158 to 171. Half is carried by free paths of over 45 nm, in modes that hold 0.52% of the heat capacity. Half is carried by phonons that are faster than 1.9 km/s, and half by those that live longer than 22 ps. These medians follow whichever modes still carry the heat, so more scattering can raise them.", "By frequency, 31% of the heat is carried below 20 cm⁻¹, and from there, in steps of 10 cm⁻¹, the shares are 27, 19, 6, 2, 4, 2, 2 and 2%, with 5% above 100. By branch, counted from the lowest at each wavevector, the first 6 carry 31, 30, 21, 1, 1 and 3%, and the other 18 together 14%.", "These are the 8 modes with the largest shares of the heat on this mesh of 1,210 wavevectors, each with its number of equivalent wavevectors, its frequency, speed and lifetime, and their joint share: branch 3 at q = (1/11, 0, 0), ×4, 19 cm⁻¹, 3.6 km/s, 56 ps, 6.1%; branch 3 at q = (1/11, 0, 1/5), ×8, 31 cm⁻¹, 3.8 km/s, 19 ps, 4.2%; branch 3 at q = (0, 0, 1/5), ×2, 22 cm⁻¹, 3.8 km/s, 60 ps, 4.0%; branch 2 at q = (1/11, 0, 0), ×4, 11 cm⁻¹, 2.2 km/s, 100 ps, 4.0%; branch 1 at q = (1/11, 0, 0), ×4, 11 cm⁻¹, 2.0 km/s, 89 ps, 2.9%; branch 1 at q = (1/11, 0, 1/5), ×8, 11 cm⁻¹, 1.5 km/s, 86 ps, 2.7%; branch 2 at q = (1/11, 0, 1/5), ×8, 18 cm⁻¹, 2.2 km/s, 36 ps, 2.5%; branch 3 at q = (1/11, 1/11, 0), ×4, 29 cm⁻¹, 3.8 km/s, 24 ps, 2.5%. The modes nearest Γ also stand for the longer waves that the mesh misses, so their shares, and those of the lowest frequencies, depend on the mesh. The four-phonon rates are sampled at random, so the lifetime and share of a mode that is scattered mostly that way can be far off.", "It would be 46% higher without four-phonon scattering, the same with one isotope of each element, and the same by relaxation times, which treat every collision as resisting the flow. Tunnelling between modes gives 10% of it, or 0.16 W/(m K), which is left out of the shares of the heat above. Our own correction for the longest sound waves, which phono3py's mesh samples poorly, gives 14% of the conductivity. In grains of 100 nm, whose walls scatter every phonon, it is 1.11 W/(m K), or 68% as much. Of the heat in those grains, tunnelling aside, half is carried below 32 cm⁻¹ and nine tenths below 91, and the lowest three branches carry 73%. With the bulk crystal's tunnelling, the conductivity within such a grain is 1.17 W/(m K) along a, 1.17 along b and 0.99 along c. Tunnelling isn't calculated again for the mean values without four-phonon scattering, with one isotope of each element and in grains, but is held at 0.16 W/(m K).", "By the fitted force constants, the lowest optical mode at Γ is 48 cm⁻¹, moving the atoms mostly perpendicular to c, with 36% of its kinetic energy on Cd, 33% on Se and 26% on Cu; and the lowest mode of the waves that double the cell, at q = (1/2, 1/2, 0), is 35 cm⁻¹, moving the atoms mostly perpendicular to c, with 68% of its kinetic energy on Cd and 32% on Se. Under 40 cm⁻¹ the fit can be off by tens of cm⁻¹, and can hide a weak instability.", "At 600 K its phonons are strongly damped. Heat then also shifts their frequencies, which is left out, and can change the value by a third or more.", "A separate calculation of its harmonic spectrum, by frozen waves, found no imaginary mode at its own wavevectors."]}, "run_times": {"this_property": ["Drawing of randomly displaced supercells: 1 s on 4 vCPUs (Intel Xeon).", "r²SCAN+rVV10 single point, 116 runs: from 10 s (32 atoms, 2×2×2 k-mesh) to 29 s (40 atoms, 12 k-points) on 16 vCPUs (AMD EPYC), summing to 31 min.", "r²SCAN+rVV10 single point, 28 runs (24 atoms): from 17 s (9 k-points) to 62 s (12 k-points) on 4 vCPUs (AMD EPYC), summing to 20 min.", "r²SCAN DFPT permittivity and Born charges with their ground state (8 atoms, 200 k-points, further k-points of its own for the field's response): 41 s on 16 vCPUs (AMD EPYC).", "phono3py and FourPhonon, phonon Boltzmann transport with three-phonon scattering and randomly sampled four-phonon processes, after a fit of force constants to given forces (8 atoms, 1,210 three-phonon q-points): 3.2 min on 16 vCPUs (AMD EPYC).", "Together these used 11 vCPU-hours."]}}